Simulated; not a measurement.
{"formula": "Ti2Ga0.25Sn0.75C", "space_group": "P6_3/mmc", "property": "random alloy", "of": {"alloy": "Ti2Ga1-xSnxC", "x": 0.75}, "method": {"name": "r²SCAN on a special quasirandom cell of 64 atoms, at 0 K and without the entropy of mixing", "program": "The DFT code, and icet 4.0 for the arrangement", "known_error": "We have no test on such alloys, and in our tests on eight alloys of two metals, the mixing energy missed the measured or fitted one by 17 meV per atom on average, and by 48 in Cu–Au."}, "notes": ["Neither end member was found to have moments, and the cell was calculated without spin.", "The cell holds only 4 Ga atoms, so it is a rough stand-in for a random alloy.", "The distances are means over each shared site's 12 nearest atoms.", "Our list of phases has no other structure of this formula, so none was compared.", "r²SCAN puts grey tin, the reference for Sn, about 0.1 eV per atom too far below white tin, the metal (against the real difference in Mehl et al., arXiv:2010.07168). So a metal's formation energy can be about 0.1 eV too high for each Sn atom, as our fit to measured intermetallics also finds, with a wide scatter. That changes its energy above the hull only where elemental Sn is a competing phase."], "structure": {"cell": {"a": 3.135, "c": 13.67}, "sites": [["Ti", "4f", "1/3", "2/3", 0.5819], [{"Ga": 0.25, "Sn": 0.75}, "2c", "1/3", "2/3", 0.25], ["C", "2a", 0, 0, 0]], "relaxed_in": "r²SCAN", "starting_structure": "one between the relaxed Ti2GaC and Ti2SnC, both begun in the structure of Ti2GaC, which is a calculated one from the Materials Project"}, "values": {"mixing_energy_meV_per_atom": -13.5, "interaction_parameter_eV_per_shared_site": -0.289, "formation_energy_eV_per_atom": -0.827, "density_g_per_cm3": 6.11, "volume_Å3_per_atom": 14.55, "volume_above_vegards_law_percent": -0.1, "mean_nearest_neighbour_distances_Å": {"Ti–Ga": 2.9, "Ti–Sn": 2.93, "Ga–Ga": 3.07, "Ga–Sn": 3.11, "Sn–Sn": 3.16}}, "ground_state": {"method": "r²SCAN", "program": "dft", "energy_above_hull_meV_per_atom": 0}, "notes_on_the_results": {"notes": ["The mixing energy takes the end members on the cell's own k-points, and would be −12.9 meV per atom with them on their usual meshes. In our tests on small cells of metals, the k-points left errors of up to 4 meV per atom in the mixing energy.", "The structure is the supercell's average, in Ti2GaC's symmetry, and the atoms lie up to 0.11 Å from its sites. A learned potential took the relaxation's first steps, and DFT finished it.", "The formation energy is relative to ω-Ti (lower in r²SCAN than its usual form), grey Sn, α-Ga and graphite."]}, "run_times": {"this_property": ["r²SCAN single point, 12 runs (8 atoms): from 5 s (432 k-points, light settings) to 44 s (960 k-points) on 4 vCPUs, summing to 2.8 min.", "r²SCAN single point (64 atoms, 120 k-points): 3.8 min on 16 vCPUs (AMD EPYC).", "r²SCAN relaxation, 2 runs (8 atoms, 432 k-points, 6 steps): 12 to 17 s each on 4 vCPUs.", "r²SCAN relaxation, 2 runs: 10 s (8 atoms, 1,024 k-points, 5 steps) and 3.2 min (64 atoms, 60 k-points, 4 steps) on 16 vCPUs (AMD EPYC).", "r²SCAN single point with band energies, 2 runs (8 atoms, bands at 164 k-points): 13 s (507 k-points) and 15 s (441 k-points) on 4 vCPUs.", "The learned potential PET-MAD, first guess at the structure, which DFT may not use (8 atoms): 10 s on 4 vCPUs (Intel Xeon).", "The learned potential PET-MAD, relaxations of the shaken end members, with the choice of their supercell (64 atoms): 29 s on 4 vCPUs (AMD EPYC).", "icet and the learned potential PET-MAD, search for a special quasirandom structure, and its relaxation to start DFT from (64 atoms): 34 s on 4 vCPUs (AMD EPYC).", "Together these used 2.2 vCPU-hours.", "Its runs, timed or not, include those on its pure end members."]}}